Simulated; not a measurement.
{"formula": "Cd3TeS2", "space_group": "Fdd2", "property": "point defect", "of": {"defect": "In on Cd's site", "site": ["Cd", "16b", 0.0182, 0.0783, 0.511]}, "method": {"name": "HSE06 supercell at one k-point, with the atoms held where r²SCAN+rVV10 left them after a search in PBEsol, and corrected for its size", "program": "VASP 6.6.1, with our DFT code for the band gap and the permittivities, and pydefect 0.10.1 for the correction"}, "notes": ["Charges from +1 to −1 were calculated, in a supercell of 72 atoms whose images lie 12.1 Å apart. There, at one mean-value k-point, away from Γ, VASP relaxed 14 defect structures with PBEsol, and then, with r²SCAN+rVV10, the best at each charge that the defect held. A relaxation stops, often at its first step in the second functional, once it is predicted to gain under 4 meV more in the first or 8 meV in the second, and that gain is counted. One that runs out of steps may have up to 50 meV left. The size correction (after Kumagai and Oba) uses a static permittivity of 9.8 to 9.9 by axis. Of three sites it is on the one that is lowest at a charge of +1, by 0.08 and 0.09 eV in PBEsol. Its other charges were started only there, and on another site its levels may differ.", "Only the nearest neighbours are listed, so longer bonds may be left out.", "A shallow level's depth isn't the hybrid's own, since the model takes its mass and permittivity from the study in r²SCAN.", "The remaining notes are on the crystal's structure and ground state.", "Without spin–orbit coupling, a narrow gap in r²SCAN+rVV10 of a compound of Sb, Te, Hg or Tl can be too wide as well as too narrow."], "structure": {"cell": {"a": 8.579, "b": 25.74, "c": 12.114}, "sites": [["Cd", "16b", 0.0005, 0.2406, 0], ["Cd", "16b", 0.0184, 0.4186, 0.5164], ["Cd", "16b", 0.0182, 0.0783, 0.511], ["Te", "16b", 0.0017, 0.3295, 0.1331], ["S", "8a", 0, 0, 0.1355], ["S", "8a", 0, 0, 0.6361], ["S", "16b", 0.0006, 0.164, 0.1334]], "relaxed_in": "r²SCAN+rVV10", "starting_structure": "a calculated one from the Alexandria database"}, "values": {"host_band_gap_eV": 1.67, "stable_charges": [1, 0], "transition_levels": [{"charges": "+1/0", "above_valence_band_eV": 1.65, "below_conduction_band_eV": 0.02, "kind": "shallow donor"}]}, "ground_state": {"method": "r²SCAN+rVV10", "program": "our DFT code", "energy_above_hull_meV_per_atom": 23, "magnetic_order": "none"}, "notes_on_the_results": {"notes": ["VASP then ran HSE06 on two of the defect's structures and on the perfect cell, with the atoms held. Those are the states that were stable in r²SCAN or might become so, and the hybrid hasn't tested any other charge. The valence-band top is the perfect cell's highest level, moved by r²SCAN's step from its k-point to the true top, and the gap of 1.7 eV is HSE06's by our DFT code. These values leave out spin–orbit coupling, which narrows the ground state's gap by 0.10 eV.", "As the Fermi level rises through the gap, the defect's charge goes from +1 to 0. (+1/0) is shallow: no deeper state of its electron was found, and a hydrogen-like model with a calculated band mass of 0.14 free-electron masses binds it by roughly 0.019 eV. No negative state was found to be stable in the gap.", "Counting from the valence-band top, the study from r²SCAN+rVV10's energies, in the same gap, has (+1/0) shallow, about 0.019 eV from the conduction-band bottom by a hydrogen-like model.", "At a charge of +1, it has 2 S at 2.48 Å and 2 Te at 2.75 Å, where Cd had 2 S at 2.53 Å and 2 Te at 2.79 Å."], "on_the_method": {"known_error": "Twenty donors' levels were 0.13 eV from measured ones on average, but the eight deeper than 0.1 eV were 0.3 off and the worst 1.2."}}, "run_times": {"this_property": ["Our DFT code, r²SCAN single point (24 atoms, 15 k-points): 34 s on 4 vCPUs (AMD EPYC).", "Our DFT code, r²SCAN single point (24 atoms, 75 k-points): 25 s on 16 vCPUs (AMD EPYC).", "Our DFT code, r²SCAN single point with band energies (24 atoms, 15 k-points, bands at 33 k-points): 31 s on 16 vCPUs (AMD EPYC).", "Our DFT code, r²SCAN single point with band energies (24 atoms, 15 k-points, bands at 4 k-points): 37 s on 4 vCPUs (AMD EPYC).", "Our DFT code, HSE06 single point (24 atoms, 32 k-points): 5.4 min on 32 vCPUs (AMD EPYC).", "Our DFT code, r²SCAN single point with band energies (24 atoms, 32 k-points, bands at 4 k-points): 42 s on 4 vCPUs (AMD EPYC).", "Our DFT code, r²SCAN DFPT Γ-point phonons, permittivity and Born charges with their ground state (24 atoms, 48 k-points, further k-points of its own for the field's response): 7.0 min on 16 vCPUs (AMD EPYC).", "pydefect, finite-size charge corrections, 17 runs: 2 to 4 s each on 4 vCPUs, summing to 37 s.", "Its runs, timed or not, include those on the perfect crystal, and the semilocal search for the defect's structures."]}}